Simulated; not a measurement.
{"formula": "C8H18Cu3N12O6S2", "space_group": "P-1", "property": "band gap", "method": {"name": "HSE06, without phonons or spin–orbit coupling", "program": "dft", "known_error": "In our tests on nine magnetic oxides of copper, HSE06's gap was always wider than the measured one, by 1.4 eV on average."}, "notes": ["The least direct gap is taken within one spin.", "HSE06's band edges were sought on its k-mesh, at points where the ground state's bands lie at or near their edges, and where its own levels pointed to a narrower gap. So a place that symmetry doesn't fix is usually taken from those bands, and is only rough.", "Excitations within a partly filled d shell can absorb light far below this gap.", "Coordinates of k are in the reciprocal axes of the conventional cell.", "The remaining notes are on the crystal's structure and ground state.", "r²SCAN makes azides too stable beside N₂. So an azide can seem stable though the real one would release energy by giving off N₂.", "r²SCAN+rVV10 can choose the wrong magnetic order, or give one to a crystal that really has none."], "caution": "The crystal's structure or ground state is in some doubt; see the notes after the results.", "structure": {"cell": {"a": 8.306, "b": 8.436, "c": 9.187, "alpha": 91.64, "beta": 110.82, "gamma": 115.69}, "sites": [["Cu", "1a", 0, 0, 0], ["Cu", "2i", 0.3158, 0.3146, 0.9367], ["C", "2i", 0.031, 0.63, 0.7549], ["C", "2i", 0.0677, 0.9137, 0.3132], ["C", "2i", 0.2089, 0.959, 0.4841], ["C", "2i", 0.2834, 0.6496, 0.2322], ["O", "2i", 0.1012, 0.2195, 0.7275], ["O", "2i", 0.1118, 0.3312, 0.0418], ["O", "2i", 0.1286, 0.0127, 0.2241], ["N", "2i", 0.2527, 0.0723, 0.9806], ["N", "2i", 0.3362, 0.589, 0.6087], ["N", "2i", 0.3864, 0.5709, 0.7373], ["N", "2i", 0.3786, 0.0493, 0.0796], ["N", "2i", 0.4347, 0.5495, 0.8726], ["N", "2i", 0.4966, 0.0241, 0.1696], ["H", "2i", 0.0123, 0.4359, 0.3665], ["H", "2i", 0.1106, 0.5764, 0.8425], ["H", "2i", 0.117, 0.7756, 0.7733], ["H", "2i", 0.1852, 0.8382, 0.5318], ["H", "2i", 0.1729, 0.6756, 0.1451], ["H", "2i", 0.1867, 0.0476, 0.5553], ["H", "2i", 0.3243, 0.7129, 0.3538], ["H", "2i", 0.3586, 1.0309, 0.4942], ["H", "2i", 0.4132, 0.6954, 0.207], ["S", "2i", 0.1862, 0.4121, 0.2189]], "relaxed_in": "r²SCAN+rVV10", "starting_structure": "a measured one from the Crystallography Open Database"}, "values": {"band_gap_eV": 2.92, "gap_type": "between opposite spins", "valence_top_at": "Γ", "conduction_bottom_at": "Γ", "least_direct_gap_eV": 3.21, "least_direct_gap_at": "near k = (0, 0.33, −0.33)", "sizes_of_the_largest_moments_within_atomic_spheres_μB": {"Cu": 0.71}}, "ground_state": {"method": "r²SCAN+rVV10", "program": "dft", "energy_above_hull_meV_per_atom": 371, "band_gap_eV": 1.09, "magnetic_order": "ferromagnetic", "kind_of_order_is_decided_in_this_method": false}, "notes_on_the_results": {"notes": ["The valence top is in the majority spin, and the conduction bottom in the other.", "The remaining notes are on the crystal's structure and ground state.", "Its volume ends 7% smaller than in the measured structure from which it began. The calculation leaves out thermal and zero-point expansion.", "The magnetic order is undecided, since the lowest states are too close to rank with confidence."]}, "run_times": {"this_property": ["HSE06 single point with band energies (49 atoms, 18 k-points, bands at 6 k-points, spin-polarised): 67 s on 32 vCPUs (AMD EPYC)."]}}